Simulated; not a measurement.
{"formula": "MoO3", "space_group": "Pnma", "property": "the optical frequencies, with the atoms that move in each", "method": {"name": "lattice dynamics at Γ, starting from the crystal as relaxed in HSE06+D3", "program": "our DFT code", "run_in": "HSE06+D3", "as_run": ["Our DFT code calculated the vibrations at Γ by perturbation theory in HSE06+D3, for the relaxed crystal. The force constants come from a coarser k-mesh than usual, and are corrected by the change that r²SCAN shows between the two."], "in_general": "The harmonic frequencies at the zone centre of the primitive cell are calculated in the ground state's own method and magnetic order, for a metal or an insulator. They leave out the longitudinal shift, anharmonicity and the rest of the zone, so they can't show that a crystal is stable. Against 15 or more crystals' measurements, r²SCAN's and HSE06's highest frequency was typically 2 or 3% off, more if soft. Our DFT code gives the force constants, or VASP the forces on displaced atoms, from which our own scripts take them. The scripts impose the crystal's symmetry and the acoustic sum rule, and find the modes."}, "notes": ["Our DFT code calculated the vibrations at Γ by perturbation theory in HSE06+D3, for the relaxed crystal. The force constants come from a coarser k-mesh than usual, and are corrected by the change that r²SCAN shows between the two."], "caution": "Some of these results are doubtful; see the notes after them.", "values": {"lowest_optical_vibration_at_Γ_in_cm⁻¹": 41, "highest_vibration_at_Γ_without_the_longitudinal_shift_in_cm⁻¹": 1107}, "structure": {"cell": {"a": 14.159, "b": 3.653, "c": 3.889}, "sites": [["Mo", "4c", 0.1019, 0.25, 0.0779], ["O", "4c", 0.0872, 0.25, 0.5184], ["O", "4c", 0.2178, 0.25, 0.0336], ["O", "4c", 0.4359, 0.25, 0.4995]], "relaxed_in": "HSE06+D3", "starting_structure": "a measured one from the Crystallography Open Database"}, "notes_on_the_results": {"notes": ["Optical vibrations at Γ in cm⁻¹, each with the element that has the largest share of its kinetic energy: 41 (67% Mo), 49 (70% Mo), 54 (70% Mo), 79 (70% Mo), 95 (76% Mo), 111 (72% Mo), 127 (84% Mo), 142 (70% Mo), 147 (70% Mo), 193 (100% O), 206 (90% O), 226 (96% O), 231 (93% O), 240 (98% O), 247 (100% O), 256 (99% O), 270 (99% O), 270 (71% O), 286 (84% O), 289 (80% O), 298 (85% O), 347 (86% O), 349 (90% O), 350 (87% O), 356 (83% O), 367 (93% O), 373 (90% O), 375 (96% O), 382 (92% O), 447 (80% O), 481 (90% O), 483 (90% O), 505 (84% O), 548 (96% O), 548 (96% O), 660 (98% O), 660 (98% O), 810 (90% O), 818 (90% O), 819 (90% O), 820 (90% O), 1049 (88% O), 1100 (85% O), 1103 (85% O), 1107 (85% O). In a polar crystal these are the transverse frequencies.", "Each element's frequency in cm⁻¹, if one of its atoms moved in every primitive cell, all in step, with the other atoms held, as a root mean square over sites and directions: Mo 337 and O 536. That leaves out the forces between an atom and its own copies, the nearest 3.7 Å away, so an atom that moved alone could be far faster. The root mean square of all the frequencies at Γ, with the three acoustic ones as zero, is 494 cm⁻¹."], "on_the_method": {"caveats": ["D3's coefficients change steeply with this crystal's size, which may have given it a false cell, energy, modulus or magnetic order."]}}, "run_times": {"this_calculation": ["Our DFT code, HSE06+D3 DFPT Γ-point phonons with their ground state (16 atoms, 18 k-points): 6.8 min on 16 vCPUs (AMD EPYC).", "Our DFT code, r²SCAN DFPT Γ-point phonons with their ground state, 2 runs (16 atoms): 55 s (18 k-points) and 96 s (50 k-points) on 16 vCPUs (AMD EPYC).", "Together these used 2.5 vCPU-hours."]}}